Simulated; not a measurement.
{"formula": "Ag6MgS4", "space_group": "P4_2/nmc", "property": "phonon spectrum", "method": {"name": "harmonic phonons by finite displacements in r²SCAN", "program": "Our DFT code for the forces and phonopy 4.13 for the interpolation, with our own scripts for the force constants and sums", "known_error": "In our tests of r²SCAN, 11 of 136 crystals with a measured structure had an imaginary mode, and in 7 crystals whose lowest mode was at 20i to 73i cm⁻¹, VASP's lay within 9 cm⁻¹ of it."}, "notes": ["The force constants are from frozen waves at 6 distinct wavevectors, on a superlattice that is at least 12 Å across.", "The LO–TO splitting is from Born charges and ε∞ found by perturbation theory in our DFT code with r²SCAN.", "The optical frequencies at Γ are without the shift of the longitudinal modes.", "The zone's boundary is listed only where a wave doubles the cell.", "The dispersion's lines are in the reciprocal axes of the conventional cell, and run from Γ up to the wave that doubles the primitive cell. A point with * is interpolated, which is least sure for the lowest branches, and can make a real mode imaginary. At ζ = 0 the longitudinal modes have their shift for that direction.", "A negative frequency is an imaginary one.", "The remaining notes are on the crystal's structure and ground state.", "r²SCAN puts Cu's and Ag's filled d levels too high, so such a compound's gap is typically 0.6 to 1.1 eV too narrow, and can close."], "caution": "Some of these results are doubtful; see the notes after them.", "values": {"has_imaginary_modes": true, "most_imaginary_frequency_cm-1": -48, "most_imaginary_at": "Γ", "highest_frequency_cm-1": 398, "optical_frequencies_at_gamma_cm-1": [-48, -20, -14, -10, -10, -3, -3, 17, 18, 18, 22, 22, 28, 29, 29, 30, 31, 31, 32, 34, 34, 38, 40, 40, 41, 41, 42, 46, 56, 60, 60, 65, 65, 140, 158, 158, 187, 187, 191, 197, 200, 210, 220, 220, 226, 237, 237, 260, 281, 285, 290, 302, 302, 307, 307, 340, 344, 375, 382, 382, 383, 383, 387], "highest_longitudinal_frequency_at_gamma_cm-1": 398, "frequencies_at_zone_boundary_cm-1": {"R": [-32, -32, -17, -17, 15, 15, 15, 15, 19, 19, 20, 20, 23, 23, 26, 26, 30, 30, 32, 32, 34, 34, 38, 38, 38, 38, 45, 45, 46, 46, 52, 52, 55, 55, 108, 108, 152, 152, 171, 171, 188, 188, 199, 199, 210, 210, 210, 210, 233, 233, 280, 280, 285, 285, 304, 304, 305, 305, 350, 350, 379, 379, 382, 382, 385, 385], "Z": [-29, -29, -22, -22, -8, -8, 11, 11, 18, 18, 20, 20, 24, 24, 25, 25, 27, 27, 30, 30, 32, 32, 33, 33, 38, 38, 39, 39, 42, 42, 54, 54, 57, 57, 84, 84, 148, 148, 164, 164, 176, 176, 205, 205, 211, 211, 224, 224, 231, 231, 281, 281, 302, 302, 302, 302, 306, 306, 340, 340, 382, 382, 382, 382, 383, 383], "M": [-27, -27, -6, -6, -6, -6, 12, 12, 12, 12, 22, 22, 29, 29, 31, 31, 31, 31, 31, 31, 32, 32, 37, 37, 38, 38, 39, 39, 48, 48, 60, 60, 73, 73, 110, 110, 166, 166, 168, 168, 198, 198, 208, 208, 209, 209, 219, 219, 223, 223, 274, 274, 275, 275, 288, 288, 306, 306, 362, 362, 378, 378, 378, 378, 397, 397], "X": [-26, -26, -17, -17, -5, -5, 11, 11, 16, 16, 19, 19, 22, 22, 24, 24, 28, 28, 32, 32, 34, 34, 35, 35, 35, 35, 41, 41, 46, 46, 60, 60, 62, 62, 91, 91, 154, 154, 172, 172, 196, 196, 202, 202, 215, 215, 222, 222, 231, 231, 268, 268, 287, 287, 295, 295, 304, 304, 353, 353, 377, 377, 382, 382, 394, 394], "A": [-16, -16, 12, 12, 12, 12, 15, 15, 21, 21, 21, 21, 23, 23, 25, 25, 28, 28, 28, 28, 32, 32, 35, 35, 38, 38, 45, 45, 45, 45, 50, 50, 71, 71, 127, 127, 170, 170, 176, 176, 187, 187, 187, 187, 206, 206, 206, 206, 232, 232, 280, 280, 280, 280, 287, 287, 315, 315, 356, 356, 378, 378, 384, 384, 384, 384]}, "dispersion_cm-1": {"(ζ, 0, 0)": {"ζ = 0": [-48, -20, -14, -10, -3, -3, 0, 0, 0, 17, 17, 18, 22, 22, 28, 29, 29, 29, 30, 31, 32, 34, 34, 38, 40, 40, 41, 41, 41, 42, 46, 56, 60, 60, 65, 65, 140, 158, 173, 187, 187, 191, 197, 200, 210, 220, 226, 228, 237, 237, 260, 281, 285, 290, 302, 302, 307, 307, 340, 344, 375, 382, 382, 383, 387, 398], "ζ = 1/4*": [-41, -21, -18, -10, -9, -5, 8, 12, 12, 15, 19, 19, 21, 25, 25, 28, 28, 31, 31, 32, 32, 32, 35, 35, 36, 38, 41, 41, 45, 47, 54, 57, 61, 64, 75, 77, 146, 157, 173, 178, 188, 198, 199, 206, 206, 221, 224, 226, 232, 235, 262, 277, 285, 290, 297, 300, 303, 306, 347, 350, 375, 380, 382, 382, 390, 397], "ζ = 1/2": [-26, -26, -17, -17, -5, -5, 11, 11, 16, 16, 19, 19, 22, 22, 24, 24, 28, 28, 32, 32, 34, 34, 35, 35, 35, 35, 41, 41, 46, 46, 60, 60, 62, 62, 91, 91, 154, 154, 172, 172, 196, 196, 202, 202, 215, 215, 222, 222, 231, 231, 268, 268, 287, 287, 295, 295, 304, 304, 353, 353, 377, 377, 382, 382, 394, 394]}, "(ζ, ζ, 0)": {"ζ = 0": [-48, -20, -14, -10, -3, -3, 0, 0, 0, 17, 17, 18, 22, 22, 28, 29, 29, 29, 30, 31, 32, 34, 34, 38, 40, 40, 41, 41, 41, 42, 46, 56, 60, 60, 65, 65, 140, 158, 173, 187, 187, 191, 197, 200, 210, 220, 226, 228, 237, 237, 260, 281, 285, 290, 302, 302, 307, 307, 340, 344, 375, 382, 382, 383, 387, 398], "ζ = 1/4*": [-35, -19, -18, -10, 8, 9, 9, 12, 13, 16, 19, 22, 26, 27, 27, 28, 28, 30, 32, 32, 33, 34, 35, 35, 36, 37, 37, 41, 45, 54, 54, 56, 67, 69, 82, 85, 154, 163, 172, 174, 189, 198, 200, 205, 209, 216, 224, 226, 228, 233, 264, 277, 280, 289, 292, 293, 305, 307, 352, 354, 375, 380, 381, 382, 392, 398], "ζ = 1/2": [-27, -27, -6, -6, -6, -6, 12, 12, 12, 12, 22, 22, 29, 29, 31, 31, 31, 31, 31, 31, 32, 32, 37, 37, 38, 38, 39, 39, 48, 48, 60, 60, 73, 73, 110, 110, 166, 166, 168, 168, 198, 198, 208, 208, 209, 209, 219, 219, 223, 223, 274, 274, 275, 275, 288, 288, 306, 306, 362, 362, 378, 378, 378, 378, 397, 397]}, "(0, 0, ζ)": {"ζ = 0": [-48, -20, -14, -10, -10, -3, -3, 0, 0, 0, 17, 18, 18, 22, 22, 29, 29, 30, 31, 31, 31, 32, 34, 34, 38, 40, 40, 41, 41, 46, 49, 56, 60, 60, 65, 65, 140, 158, 158, 187, 187, 191, 197, 200, 210, 220, 220, 226, 237, 237, 260, 285, 290, 302, 302, 305, 307, 307, 340, 344, 375, 382, 382, 383, 383, 398], "ζ = 1/4*": [-39, -25, -25, -19, -12, -12, 11, 11, 16, 18, 18, 18, 21, 23, 27, 27, 30, 30, 31, 31, 31, 33, 33, 37, 38, 39, 40, 40, 40, 42, 59, 59, 59, 59, 67, 70, 136, 165, 165, 175, 178, 185, 197, 197, 215, 215, 224, 229, 232, 232, 270, 286, 292, 302, 302, 304, 307, 307, 340, 342, 375, 382, 382, 383, 383, 393], "ζ = 1/2": [-29, -29, -22, -22, -8, -8, 11, 11, 18, 18, 20, 20, 24, 24, 25, 25, 27, 27, 30, 30, 32, 32, 33, 33, 38, 38, 39, 39, 42, 42, 54, 54, 57, 57, 84, 84, 148, 148, 164, 164, 176, 176, 205, 205, 211, 211, 224, 224, 231, 231, 281, 281, 302, 302, 302, 302, 306, 306, 340, 340, 382, 382, 382, 382, 383, 383]}}, "density_of_states": {"bin_width_cm-1": 20, "percent_of_modes": [10, 24, 9, 3, 1, 1, 0, 2, 4, 5, 5, 5, 0, 2, 6, 4, 0, 3, 3, 6], "percent_imaginary": 6.8}, "mean_frequency_cm-1": null, "zero_point_energy_meV_per_atom": null, "vibrational_entropy_J_per_K_mol_atoms": null, "isochoric_heat_capacity_J_per_K_mol_atoms": null}, "structure": {"origin_choice": 2, "cell": {"a": 8.594, "c": 6.424}, "sites": [["Ag", "4d", 0.25, 0.25, 0.1167], ["Ag", "8f", 0.5659, 0.4341, 0.25], ["Mg", "2a", 0.75, 0.25, 0.75], ["S", "8g", 0.25, 0.5184, 0.0386]], "relaxed_in": "r²SCAN", "starting_structure": "a calculated one from the Alexandria database"}, "ground_state": {"method": "r²SCAN", "program": "our DFT code", "energy_above_hull_meV_per_atom": 49, "magnetic_order": "none"}, "notes_on_the_results": {"notes": ["There are imaginary modes at 6 of the 6 wavevectors that were calculated. The lowest calculated mode is 48i cm⁻¹ at Γ. It has 56% of its kinetic energy on Ag and 44% on S. S moves furthest. So the crystal would distort at 0 K, unless zero-point motion prevents it. Heat can make such a structure stable, which harmonic phonons can't show.", "The sums over the modes don't count as values, since they need every mode to be real. With every imaginary mode, which is 6.8% of all, taken as a real one of the same size, the sums over the zone give a mean frequency of 141 cm⁻¹, a zero-point energy of 26.2 meV per atom, and at 298 K an entropy of 50.5 and a heat capacity of 23.4 J/(K·mol of atoms). The lowest gap in the spectrum runs from 127 to 136 cm⁻¹."]}, "run_times": {"this_property": ["Our DFT code, r²SCAN single point (22 atoms, 128 k-points): 47 s on 4 vCPUs (Intel Xeon).", "Our DFT code, r²SCAN single point, 47 runs: from 24 s (22 atoms, 128 k-points) to 5.2 min (44 atoms, 4×4×4 k-mesh) on 16 vCPUs, summing to 2.0 h.", "Our DFT code, r²SCAN DFPT permittivity and Born charges with their ground state (22 atoms, 54 k-points, further k-points of its own for the field's response): 2.3 min on 16 vCPUs (Intel Xeon).", "phonopy, phonon spectrum and thermal properties from given force constants (22 atoms): 3 s on 4 vCPUs (AMD EPYC).", "phonopy, phonon density of states from given force constants (22 atoms): 2 s on 4 vCPUs (AMD EPYC).", "phonopy, phonon dispersion from given force constants (22 atoms): 1 s on 4 vCPUs (AMD EPYC).", "Together these used 32 vCPU-hours."]}}